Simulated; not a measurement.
{"material": "Ru on GaN(0001)", "family": "contacts to nitride semiconductors", "design": {"semiconductor": "GaN", "face": "(0001)", "contact": "Ru"}, "name": "Ru on GaN(0001)", "semiconductor": "GaN", "semiconductor_face": "(0001)", "contact": "Ru", "contact_structure": "hcp", "contact_space_group": "P6_3/mmc", "spin": "none, so any magnetic order is left out", "terminating_element": null, "segregated_element": null, "method": "Periodic cells of alternating semiconductor and contact, each with two interfaces and its own orientation of the contact, which takes the strain. The learned potential PET-MAD chose each cell's endings and arrangement. Our DFT code then relaxed all but the semiconductor's middle in r²SCAN (PAW, 480 eV). A barrier joins r²SCAN's Fermi level to the bulk's HSE06 band edges through the electrostatic potential in that middle, with spin–orbit coupling in the valence edge. It is the named face's, and the interface energy is the mean of that face's and the opposite one's. The interface energy is against the bulk semiconductor and the strained contact, whose strain energy is the learned potential's, at the chemical potentials given, which are in the middle of any range that is left free, and against the pure element for any added atoms. That with no reservoir has each cell at the potentials that favour it least, of those that the two crystals allow. A relaxation has settled once its forces are under 0.12 eV/Å and the next step promises under 0.03 eV, or once they are under 0.35 eV/Å and two steps have gained under 0.03 eV.", "check_against_measurements": {"summary": "This method failed its comparison with measurements on such contacts. Against published electron barriers of 13 contacts on GaN and AlN, it was 1.16 eV off (root mean square), though studies of n-type and p-type layers differ by more than that among themselves. Within one study, the difference between two contacts was 1.00 eV off, which is worse than the 0.42 eV of predicting none. AlGaN₂, BN, most compounds and interface energies are unchecked. That comparison came before the search was made to favour stoichiometric faces, and a rerun of most of its cases was still worse than predicting none. The calculated gaps of GaN and AlN are 3.15 and 5.61 eV, against a measured 3.43 (Liu et al., MRS Proceedings) and 6.02 (Physical Review B 82, 075208, 2010). So these values are this method's, and aren't known to be a real contact's.", "properties": {}}, "notes": ["on this polar face the barrier is rough, as the potential's slope in the semiconductor's middle is followed in a straight line to the face", "every interface is clean and at 0 K; the search lets the outer 3 to 4 Å of each crystal mix, which for a reactive metal can take up most or all of the contact, as that may be only 11 Å thick", "the search is short and can miss the lowest arrangement, and the barriers have no image lowering or band bending", "the k-mesh is shifted to leave out the zone's centre, so states at a band's very edge aren't sampled; a negative barrier means that the Fermi level lies in the band, and its size is rough", "VASP supplied the band edges' small steps from the k-mesh to the true extrema, and the spin–orbit shift", "in choosing the cells, any more or less N than a stoichiometric face has was priced at whichever end of the semiconductor's range of chemical potentials favours it least", "the search could add or remove outer atoms, so the element that meets the contact needn't be the one that usually ends this face"], "electron_barrier_eV": 1.63, "hole_barrier_eV": 1.53, "hse06_band_gap_eV": 3.15, "interface_energy_J_per_m2": 2.33, "interface_energy_with_no_reservoir_J_per_m2": 2.63, "values_are": "means over the cells", "cells_without_a_result": 0, "barrier_standard_error_eV": 0.19, "barrier_standard_error_is": "from the 0.27 eV by which such a contact's cells usually scatter", "chemical_potentials_against_the_elements_eV": {"Ga": -0.65, "N": -0.65, "Ru": 0.0}, "cells": [{"contact_face": "(0001)", "contact_strains_percent": [2.1, 2.1], "area_angstrom2": 26.4, "formula": "Ga27N27Ru32", "electron_barrier_eV": 1.71, "hole_barrier_eV": 1.44, "interface_energy_J_per_m2": 2.47, "rough_electron_barrier_at_the_opposite_face_eV": 1.35, "k_mesh": [6, 6, 1], "largest_force_eV_per_angstrom": 0.101, "relaxation_settled": true, "thickest_mixed_layer_angstrom": 0.0, "contact_atoms": 32, "contact_atoms_over_3.6_angstrom_from_the_semiconductors": 24, "structure_from_the_learned_potential": {"lattice_angstrom": [[0.0, 5.523, 0.0], [-4.783, -2.761, 0.0], [-2.37, -3.244, 40.591]], "species": ["Ru", "Ru", "Ru", "Ru", "Ru", "Ru", "Ru", "Ru", "N", "N", "N", "Ga", "Ga", "Ga", "N", "N", "N", "Ga", "Ga", "Ga", "N", "N", "N", "Ga", "Ga", "Ga", "N", "N", "N", "Ga", "Ga", "Ga", "N", "N", "N", "Ga", "Ga", "Ga", "N", "N", "N", "Ga", "Ga", "Ga", "N", "N", "N", "Ga", "Ga", "Ga", "N", "N", "N", "Ga", "Ga", "Ga", "N", "N", "N", "Ga", "Ga", "Ga", "Ru", "Ru", "Ru", "Ru", "Ru", "Ru", "Ru", "Ru", "Ru", "Ru", "Ru", "Ru", "Ru", "Ru", "Ru", "Ru", "Ru", "Ru", "Ru", "Ru", "Ru", "Ru", "Ru", "Ru"], "cartesian_positions_angstrom": [[-0.756, 2.262, -14.785], [-3.162, 0.987, -14.786], [-0.855, -0.462, -14.786], [-3.184, 3.691, -14.756], [-4.776, 0.93, -12.801], [-2.567, -0.355, -12.71], [-2.21, 2.416, -12.709], [-4.769, -2.038, -12.711], [-3.167, -0.018, -10.686], [-1.612, 2.755, -10.684], [-4.77, -2.74, -10.686], [-1.576, 4.598, -10.054], [0.002, 1.853, -10.053], [-3.192, 1.83, -10.052], [-1.586, 4.6, -8.099], [0.002, 1.847, -8.098], [-3.191, 1.837, -8.098], [-1.594, 2.761, -7.459], [-4.78, -2.758, -7.458], [-3.184, -0.001, -7.458], [-3.186, -0.0, -5.509], [0.001, 0.001, -5.509], [-1.594, 2.761, -5.51], [0.002, 1.842, -4.867], [-1.592, -0.92, -4.867], [-3.187, 1.841, -4.867], [0.0, 1.841, -2.917], [-1.594, -0.92, -2.917], [-3.188, 1.841, -2.917], [-3.188, 0.0, -2.277], [0.0, 0.0, -2.277], [-1.594, 2.761, -2.277], [-3.188, 0.0, -0.32], [0.0, 0.0, -0.32], [-1.594, 2.761, -0.32], [0.0, 1.841, 0.32], [-1.594, -0.92, 0.32], [-3.188, 1.841, 0.32], [0.0, 1.841, 2.277], [-1.594, -0.92, 2.277], [-3.188, 1.841, 2.277], [-3.188, 0.0, 2.917], [0.0, 0.0, 2.917], [-1.594, 2.761, 2.917], [-3.189, 0.001, 4.872], [-0.0, -0.001, 4.872], [-1.597, 2.76, 4.872], [-0.001, 1.841, 5.504], [-1.595, -0.921, 5.506], [-3.19, 1.841, 5.512], [-0.003, 1.84, 7.456], [-1.596, -0.921, 7.46], [-3.191, 1.84, 7.473], [-1.589, 2.763, 8.096], [-3.193, -0.008, 8.095], [-0.009, 0.006, 8.095], [-1.586, 2.763, 10.054], [-3.196, -0.016, 10.054], [-0.016, 0.008, 10.054], [-3.194, 1.84, 10.706], [-1.599, -0.923, 10.755], [-0.004, 1.839, 10.776], [-0.792, 0.424, 13.127], [-0.796, 3.233, 13.127], [-3.146, -0.932, 13.128], [-3.17, 1.829, 13.221], [-4.763, -0.932, 15.206], [-2.346, 0.43, 15.211], [-0.006, 4.577, 15.212], [-2.369, 3.238, 15.212], [-3.169, 1.828, 17.33], [-0.777, 3.204, 17.342], [-3.173, -0.929, 17.342], [-0.772, 0.453, 17.342], [-2.369, 0.45, 19.448], [-4.757, -0.932, 19.454], [-2.372, 3.205, 19.446], [-4.761, 1.83, 19.446], [-3.174, 1.824, 21.567], [-0.776, 3.211, 21.56], [-3.156, -0.936, 21.567], [-0.775, 0.456, 21.567], [-2.366, 0.448, 23.673], [-4.745, -0.916, 23.668], [-2.359, 3.19, 23.67], [-4.778, 1.832, 23.669]]}, "structure_relaxed_in_r2scan": {"lattice_angstrom": [[0.0, 5.523, 0.0], [-4.783, -2.761, 0.0], [-2.384, -3.247, 40.521]], "species": ["Ru", "Ru", "Ru", "Ru", "Ru", "Ru", "Ru", "Ru", "N", "N", "N", "Ga", "Ga", "Ga", "N", "N", "N", "Ga", "Ga", "Ga", "N", "N", "N", "Ga", "Ga", "Ga", "N", "N", "N", "Ga", "Ga", "Ga", "N", "N", "N", "Ga", "Ga", "Ga", "N", "N", "N", "Ga", "Ga", "Ga", "N", "N", "N", "Ga", "Ga", "Ga", "N", "N", "N", "Ga", "Ga", "Ga", "N", "N", "N", "Ga", "Ga", "Ga", "Ru", "Ru", "Ru", "Ru", "Ru", "Ru", "Ru", "Ru", "Ru", "Ru", "Ru", "Ru", "Ru", "Ru", "Ru", "Ru", "Ru", "Ru", "Ru", "Ru", "Ru", "Ru", "Ru", "Ru"], "cartesian_positions_angstrom": [[-0.756, 2.276, -14.777], [-3.156, 0.975, -14.775], [-0.828, -0.458, -14.769], [-3.174, 3.7, -14.757], [-4.763, 0.926, -12.795], [-2.533, -0.363, -12.731], [-2.224, 2.4, -12.732], [-4.767, -2.01, -12.728], [-3.175, -0.013, -10.688], [-1.613, 2.755, -10.686], [-4.778, -2.743, -10.69], [-1.586, 4.597, -10.053], [-0.001, 1.85, -10.052], [-3.195, 1.836, -10.052], [-1.59, 4.6, -8.095], [-0.002, 1.846, -8.094], [-3.194, 1.838, -8.094], [-1.598, 2.76, -7.457], [-4.783, -2.759, -7.457], [-3.187, -0.002, -7.457], [-3.188, -0.001, -5.507], [-0.001, 0.001, -5.506], [-1.596, 2.761, -5.507], [-0.001, 1.841, -4.867], [-1.595, -0.921, -4.867], [-3.189, 1.841, -4.867], [0.0, 1.841, -2.917], [-1.594, -0.92, -2.917], [-3.188, 1.841, -2.917], [-3.188, 0.0, -2.277], [0.0, 0.0, -2.277], [-1.594, 2.761, -2.277], [-3.188, 0.0, -0.32], [0.0, 0.0, -0.32], [-1.594, 2.761, -0.32], [0.0, 1.841, 0.32], [-1.594, -0.92, 0.32], [-3.188, 1.841, 0.32], [0.0, 1.841, 2.277], [-1.594, -0.92, 2.277], [-3.188, 1.841, 2.277], [-3.188, 0.0, 2.917], [0.0, 0.0, 2.917], [-1.594, 2.761, 2.917], [-3.188, 0.003, 4.87], [0.001, 0.0, 4.87], [-1.596, 2.762, 4.871], [-0.0, 1.842, 5.505], [-1.594, -0.919, 5.506], [-3.189, 1.842, 5.517], [-0.0, 1.843, 7.455], [-1.594, -0.918, 7.457], [-3.19, 1.844, 7.477], [-1.585, 2.768, 8.102], [-3.189, -0.008, 8.103], [-0.01, 0.009, 8.106], [-1.58, 2.769, 10.054], [-3.189, -0.012, 10.055], [-0.013, 0.012, 10.062], [-3.187, 1.844, 10.707], [-1.596, -0.921, 10.776], [0.002, 1.846, 10.774], [-0.779, 0.42, 13.154], [-0.788, 3.232, 13.154], [-3.148, -0.924, 13.152], [-3.168, 1.83, 13.22], [-4.767, -0.938, 15.225], [-2.356, 0.437, 15.209], [0.011, 4.572, 15.212], [-2.376, 3.221, 15.213], [-3.165, 1.828, 17.315], [-0.779, 3.21, 17.318], [-3.166, -0.926, 17.316], [-0.77, 0.45, 17.318], [-2.374, 0.437, 19.429], [-4.766, -0.944, 19.434], [-2.378, 3.199, 19.423], [-4.766, 1.816, 19.428], [-3.167, 1.829, 21.535], [-0.774, 3.218, 21.53], [-3.158, -0.929, 21.534], [-0.773, 0.454, 21.534], [-2.372, 0.438, 23.653], [-4.758, -0.93, 23.645], [-2.368, 3.19, 23.646], [-4.776, 1.824, 23.645]]}}, {"contact_face": "(10-11)", "contact_strains_percent": [2.1, -1.7], "area_angstrom2": 52.8, "formula": "Ga54N48Ru55", "electron_barrier_eV": 1.54, "hole_barrier_eV": 1.61, "interface_energy_J_per_m2": 2.19, "rough_electron_barrier_at_the_opposite_face_eV": 1.12, "k_mesh": [6, 4, 1], "largest_force_eV_per_angstrom": 0.052, "relaxation_settled": true, "thickest_mixed_layer_angstrom": 0.0, "contact_atoms": 55, "contact_atoms_over_3.6_angstrom_from_the_semiconductors": 37, "structure_from_the_learned_potential": {"lattice_angstrom": [[0.0, 5.523, 0.0], [-9.565, 0.0, 0.0], [2.155, -2.173, 37.415]], "species": ["Ru", "Ru", "Ru", "Ru", "Ru", "Ru", "Ru", "Ru", "Ru", "Ru", "Ru", "Ru", "Ru", "Ru", "Ru", "Ga", "Ga", "Ga", "Ga", "Ga", "Ga", "N", "N", "N", "N", "N", "N", "Ga", "Ga", "Ga", "Ga", "Ga", "Ga", "N", "N", "N", "N", "N", "N", "Ga", "Ga", "Ga", "Ga", "Ga", "Ga", "N", "N", "N", "N", "N", "N", "Ga", "Ga", "Ga", "Ga", "Ga", "Ga", "N", "N", "N", "N", "N", "N", "Ga", "Ga", "Ga", "Ga", "Ga", "Ga", "N", "N", "N", "N", "N", "N", "Ga", "Ga", "Ga", "Ga", "Ga", "Ga", "N", "N", "N", "N", "N", "N", "Ga", "Ga", "Ga", "Ga", "Ga", "Ga", "N", "N", "N", "N", "N", "N", "Ga", "Ga", "Ga", "Ga", "Ga", "Ga", "N", "N", "N", "N", "N", "N", "Ga", "Ga", "Ga", "Ga", "Ga", "Ga", "Ru", "Ru", "Ru", "Ru", "Ru", "Ru", "Ru", "Ru", "Ru", "Ru", "Ru", "Ru", "Ru", "Ru", "Ru", "Ru", "Ru", "Ru", "Ru", "Ru", "Ru", "Ru", "Ru", "Ru", "Ru", "Ru", "Ru", "Ru", "Ru", "Ru", "Ru", "Ru", "Ru", "Ru", "Ru", "Ru", "Ru", "Ru", "Ru", "Ru"], "cartesian_positions_angstrom": [[-9.169, 4.602, -14.185], [-9.202, 1.838, -14.195], [-4.389, 3.245, -14.191], [-4.39, 0.429, -14.19], [-6.98, 3.175, -13.912], [-6.98, 0.499, -13.91], [-2.154, 4.601, -13.817], [-2.196, 1.839, -13.776], [-5.578, 4.597, -12.215], [-5.398, 1.838, -12.207], [-0.631, 3.233, -12.1], [-0.633, 0.452, -12.1], [-7.953, 1.841, -11.843], [-3.26, 0.401, -11.796], [-3.257, 3.27, -11.794], [-8.034, 4.608, -11.665], [-1.646, 4.598, -10.158], [-0.006, 1.851, -10.022], [-4.602, 4.59, -10.004], [-6.482, 1.852, -9.958], [-3.228, 1.83, -9.884], [-1.596, 4.603, -8.174], [-0.016, 1.843, -8.114], [-4.764, 4.601, -8.096], [-6.363, 1.842, -8.084], [-7.963, 4.599, -8.107], [-3.19, 1.84, -8.01], [-9.517, 5.49, -7.513], [-7.985, 2.823, -7.477], [-6.427, 5.483, -7.476], [-1.573, 2.789, -7.444], [-3.159, 5.501, -7.424], [-4.798, 2.77, -7.409], [-6.366, 0.002, -5.515], [-7.974, 2.749, -5.518], [-3.181, -0.005, -5.498], [-4.786, 2.766, -5.489], [-0.009, 0.002, -5.535], [-1.589, 2.771, -5.511], [-7.974, 4.601, -4.882], [0.006, 1.832, -4.869], [-4.787, 4.612, -4.854], [-6.387, 1.835, -4.862], [-1.578, 4.609, -4.856], [-3.182, 1.845, -4.86], [-7.971, 4.602, -2.917], [0.0, 1.841, -2.917], [-4.783, 4.602, -2.917], [-6.377, 1.841, -2.917], [-1.594, 4.602, -2.917], [-3.188, 1.841, -2.917], [-6.377, 0.0, -2.277], [-7.971, 2.761, -2.277], [-3.188, 0.0, -2.277], [-4.783, 2.761, -2.277], [0.0, 0.0, -2.277], [-1.594, 2.761, -2.277], [-6.377, 0.0, -0.32], [-7.971, 2.761, -0.32], [-3.188, 0.0, -0.32], [-4.783, 2.761, -0.32], [0.0, 0.0, -0.32], [-1.594, 2.761, -0.32], [-7.971, 4.602, 0.32], [0.0, 1.841, 0.32], [-4.783, 4.602, 0.32], [-6.377, 1.841, 0.32], [-1.594, 4.602, 0.32], [-3.188, 1.841, 0.32], [-7.971, 4.602, 2.277], [0.0, 1.841, 2.277], [-4.783, 4.602, 2.277], [-6.377, 1.841, 2.277], [-1.594, 4.602, 2.277], [-3.188, 1.841, 2.277], [-6.377, 0.0, 2.917], [-7.971, 2.761, 2.917], [-3.188, 0.0, 2.917], [-4.783, 2.761, 2.917], [0.0, 0.0, 2.917], [-1.594, 2.761, 2.917], [-6.379, -0.0, 4.873], [-7.97, 2.759, 4.874], [-3.189, -0.001, 4.87], [-4.787, 2.759, 4.873], [-0.001, -0.0, 4.873], [-1.595, 2.763, 4.87], [-7.972, 4.6, 5.504], [-0.002, 1.843, 5.506], [-4.784, 4.601, 5.503], [-6.379, 1.838, 5.516], [-1.596, 4.603, 5.51], [-3.188, 1.841, 5.501], [-3.186, 1.843, 7.452], [-0.008, 1.846, 7.461], [-4.785, 4.598, 7.458], [-7.972, 4.594, 7.46], [-1.597, 4.608, 7.466], [-6.381, 1.832, 7.483], [-9.56, 0.006, 8.086], [-4.772, 2.759, 8.093], [-3.199, 0.009, 8.09], [-6.379, 5.501, 8.094], [-7.984, 2.76, 8.102], [-1.602, 2.766, 8.1], [-9.546, 0.015, 10.036], [-3.217, 0.018, 10.039], [-4.77, 2.749, 10.045], [-7.986, 2.75, 10.07], [-1.61, 2.782, 10.066], [-6.384, 5.472, 10.074], [-6.369, 1.798, 10.65], [-1.602, 4.673, 10.668], [-0.024, 1.842, 10.772], [-4.764, 4.577, 10.768], [-7.996, 4.571, 10.789], [-3.189, 1.847, 10.8], [-6.388, 5.229, 12.942], [-1.606, 1.01, 12.981], [-1.604, 3.736, 13.034], [-6.386, 2.482, 13.064], [-8.976, 5.149, 13.265], [-4.179, 1.08, 13.277], [-4.173, 3.825, 13.291], [-8.954, 2.398, 13.31], [-2.636, 5.176, 14.964], [-7.422, 1.036, 14.972], [-7.435, 3.871, 14.992], [-2.655, 2.38, 15.006], [-5.217, 5.181, 15.303], [-0.442, 3.804, 15.331], [-0.429, 1.051, 15.326], [-5.221, 2.421, 15.342], [-8.537, 5.194, 17.055], [-8.527, 2.434, 17.045], [-3.751, 1.035, 17.052], [-3.746, 3.799, 17.044], [-1.546, 5.182, 17.396], [-1.54, 2.417, 17.398], [-6.326, 1.044, 17.395], [-6.324, 3.819, 17.395], [-0.056, 1.041, 19.1], [-0.055, 3.809, 19.097], [-4.835, 2.426, 19.091], [-4.832, 5.187, 19.097], [-2.627, 1.044, 19.453], [-2.626, 3.803, 19.451], [-7.421, 2.427, 19.446], [-7.419, 5.188, 19.452], [-1.138, 2.427, 21.159], [-1.137, 5.187, 21.175], [-5.933, 3.804, 21.131], [-5.933, 1.048, 21.131], [-3.721, 2.426, 21.492], [-3.728, 5.186, 21.52], [-8.507, 3.8, 21.505], [-8.506, 1.052, 21.507]]}, "structure_relaxed_in_r2scan": {"lattice_angstrom": [[0.0, 5.523, 0.0], [-9.565, 0.0, 0.0], [2.126, -2.173, 37.374]], "species": ["Ru", "Ru", "Ru", "Ru", "Ru", "Ru", "Ru", "Ru", "Ru", "Ru", "Ru", "Ru", "Ru", "Ru", "Ru", "Ga", "Ga", "Ga", "Ga", "Ga", "Ga", "N", "N", "N", "N", "N", "N", "Ga", "Ga", "Ga", "Ga", "Ga", "Ga", "N", "N", "N", "N", "N", "N", "Ga", "Ga", "Ga", "Ga", "Ga", "Ga", "N", "N", "N", "N", "N", "N", "Ga", "Ga", "Ga", "Ga", "Ga", "Ga", "N", "N", "N", "N", "N", "N", "Ga", "Ga", "Ga", "Ga", "Ga", "Ga", "N", "N", "N", "N", "N", "N", "Ga", "Ga", "Ga", "Ga", "Ga", "Ga", "N", "N", "N", "N", "N", "N", "Ga", "Ga", "Ga", "Ga", "Ga", "Ga", "N", "N", "N", "N", "N", "N", "Ga", "Ga", "Ga", "Ga", "Ga", "Ga", "N", "N", "N", "N", "N", "N", "Ga", "Ga", "Ga", "Ga", "Ga", "Ga", "Ru", "Ru", "Ru", "Ru", "Ru", "Ru", "Ru", "Ru", "Ru", "Ru", "Ru", "Ru", "Ru", "Ru", "Ru", "Ru", "Ru", "Ru", "Ru", "Ru", "Ru", "Ru", "Ru", "Ru", "Ru", "Ru", "Ru", "Ru", "Ru", "Ru", "Ru", "Ru", "Ru", "Ru", "Ru", "Ru", "Ru", "Ru", "Ru", "Ru"], "cartesian_positions_angstrom": [[-9.184, 4.596, -14.212], [-9.176, 1.834, -14.189], [-4.38, 3.222, -14.184], [-4.38, 0.443, -14.183], [-6.939, 3.172, -13.897], [-6.936, 0.492, -13.894], [-2.14, 4.596, -13.789], [-2.15, 1.834, -13.75], [-5.582, 4.589, -12.182], [-5.424, 1.83, -12.175], [-0.646, 3.212, -12.094], [-0.644, 0.463, -12.094], [-7.948, 1.836, -11.858], [-3.278, 0.402, -11.823], [-3.277, 3.26, -11.827], [-8.055, 4.598, -11.73], [-1.618, 4.599, -10.17], [-0.015, 1.854, -10.031], [-4.545, 4.588, -9.993], [-6.502, 1.869, -9.941], [-3.324, 1.832, -9.893], [-1.595, 4.604, -8.181], [-0.022, 1.843, -8.122], [-4.76, 4.6, -8.092], [-6.374, 1.845, -8.066], [-7.965, 4.598, -8.091], [-3.204, 1.838, -8.016], [-9.52, 5.49, -7.519], [-7.996, 2.821, -7.472], [-6.426, 5.482, -7.48], [-1.583, 2.786, -7.46], [-3.156, 5.503, -7.428], [-4.8, 2.77, -7.402], [-6.365, 0.001, -5.511], [-7.977, 2.75, -5.508], [-3.18, -0.004, -5.498], [-4.787, 2.766, -5.482], [-0.011, 0.003, -5.531], [-1.593, 2.77, -5.517], [-7.975, 4.603, -4.887], [0.0, 1.832, -4.873], [-4.787, 4.612, -4.857], [-6.39, 1.834, -4.864], [-1.58, 4.607, -4.861], [-3.183, 1.845, -4.864], [-7.971, 4.602, -2.917], [0.0, 1.841, -2.917], [-4.783, 4.602, -2.917], [-6.377, 1.841, -2.917], [-1.594, 4.602, -2.917], [-3.188, 1.841, -2.917], [-6.377, 0.0, -2.277], [-7.971, 2.761, -2.277], [-3.188, 0.0, -2.277], [-4.783, 2.761, -2.277], [0.0, 0.0, -2.277], [-1.594, 2.761, -2.277], [-6.377, 0.0, -0.32], [-7.971, 2.761, -0.32], [-3.188, 0.0, -0.32], [-4.783, 2.761, -0.32], [0.0, 0.0, -0.32], [-1.594, 2.761, -0.32], [-7.971, 4.602, 0.32], [0.0, 1.841, 0.32], [-4.783, 4.602, 0.32], [-6.377, 1.841, 0.32], [-1.594, 4.602, 0.32], [-3.188, 1.841, 0.32], [-7.971, 4.602, 2.277], [0.0, 1.841, 2.277], [-4.783, 4.602, 2.277], [-6.377, 1.841, 2.277], [-1.594, 4.602, 2.277], [-3.188, 1.841, 2.277], [-6.377, 0.0, 2.917], [-7.971, 2.761, 2.917], [-3.188, 0.0, 2.917], [-4.783, 2.761, 2.917], [0.0, 0.0, 2.917], [-1.594, 2.761, 2.917], [-6.375, -0.0, 4.868], [-7.966, 2.759, 4.871], [-3.185, -0.001, 4.868], [-4.783, 2.759, 4.871], [0.003, 0.0, 4.871], [-1.591, 2.764, 4.865], [-7.966, 4.6, 5.506], [0.001, 1.844, 5.507], [-4.781, 4.602, 5.504], [-6.374, 1.837, 5.517], [-1.591, 4.602, 5.51], [-3.182, 1.843, 5.501], [-3.174, 1.846, 7.447], [0.0, 1.848, 7.459], [-4.777, 4.601, 7.455], [-7.961, 4.596, 7.459], [-1.587, 4.607, 7.464], [-6.37, 1.83, 7.48], [-9.549, 0.007, 8.09], [-4.76, 2.76, 8.095], [-3.188, 0.011, 8.094], [-6.368, 5.5, 8.106], [-7.973, 2.758, 8.108], [-1.592, 2.767, 8.113], [-9.528, 0.021, 10.032], [-3.195, 0.025, 10.034], [-4.746, 2.755, 10.036], [-7.965, 2.752, 10.063], [-1.589, 2.784, 10.08], [-6.36, 5.476, 10.089], [-6.343, 1.812, 10.66], [-1.581, 4.683, 10.678], [0.008, 1.847, 10.788], [-4.731, 4.576, 10.782], [-7.983, 4.572, 10.788], [-3.181, 1.852, 10.813], [-6.375, 5.265, 12.908], [-1.582, 0.997, 12.976], [-1.59, 3.721, 13.03], [-6.37, 2.483, 13.082], [-8.967, 5.144, 13.267], [-4.166, 1.089, 13.285], [-4.19, 3.838, 13.299], [-8.96, 2.394, 13.326], [-2.658, 5.171, 14.941], [-7.449, 1.042, 14.958], [-7.471, 3.856, 14.979], [-2.682, 2.386, 14.995], [-5.237, 5.196, 15.287], [-0.476, 3.791, 15.326], [-0.454, 1.037, 15.315], [-5.243, 2.429, 15.346], [-8.551, 5.192, 17.034], [-8.543, 2.428, 17.02], [-3.767, 1.038, 17.037], [-3.766, 3.795, 17.02], [-1.561, 5.181, 17.383], [-1.556, 2.412, 17.395], [-6.342, 1.04, 17.374], [-6.345, 3.819, 17.381], [-0.069, 1.042, 19.079], [-0.072, 3.804, 19.077], [-4.851, 2.422, 19.061], [-4.85, 5.182, 19.076], [-2.649, 1.037, 19.44], [-2.649, 3.801, 19.435], [-7.43, 2.425, 19.438], [-7.44, 5.185, 19.439], [-1.149, 2.425, 21.137], [-1.15, 5.18, 21.162], [-5.96, 3.81, 21.114], [-5.959, 1.037, 21.113], [-3.727, 2.426, 21.479], [-3.757, 5.182, 21.491], [-8.523, 3.801, 21.476], [-8.527, 1.043, 21.477]]}}], "notes_on_the_results": {"notes": ["the search could add or remove atoms at the chemical potentials given, as if from a reservoir, and the interface energy includes what that gained; had the two crystals been their only source, with pure elements left over, the same cells would give 2.63 J/m², or less if those elements reacted in turn"]}, "run_times": ["structure search with the learned potential PET-MAD, 3 runs (86 to 198 atoms): 571 to 885 s each on 16 vCPUs (AMD EPYC, Intel Xeon).", "r²SCAN relaxation in our DFT code, 2 runs (86 to 157 atoms): 158 to 197 s each on 16 vCPUs (AMD EPYC).", "r²SCAN single point in our DFT code (86 atoms): 372 s on 16 vCPUs (Intel Xeon).", "r²SCAN single point in our DFT code (157 atoms): 263 s on 16 vCPUs (AMD EPYC)."]}